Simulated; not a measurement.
{"formula": "Y5Pt2Bi", "space_group": "I4/mcm", "property": "electric field gradients and quadrupole couplings", "method": {"name": "r²SCAN", "program": "dft", "known_error": "In our tests on 74 crystals, 83 quadrupole couplings of various elements lay typically 10% from the measured ones, and within 25% four times in five, though small ones can be far off."}, "notes": ["Spin–orbit coupling is left out, which can move the gradients at and beside Pt and Bi. In our tests it moved some heavy elements' by next to nothing, and Bi's in Bi₂Se₃ by over half."], "caution": "Some of these results are doubtful; see the notes after them.", "structure": {"cell": {"a": 7.843, "c": 13.654}, "sites": [["Y", "4c", 0, 0, 0], ["Y", "16l", 0.1555, 0.6555, 0.1361], ["Pt", "8h", 0.3609, 0.8609, 0], ["Bi", "4a", 0, 0, 0.25]], "relaxed_in": "r²SCAN", "starting_structure": "a calculated one from the Materials Project"}, "values": {"sites": null}, "ground_state": {"method": "r²SCAN", "program": "dft", "energy_above_hull_meV_per_atom": 8, "magnetic_order": "none"}, "notes_on_the_results": {"notes": ["The gradients are for atoms at rest. Vzz is the tensor's principal value of largest size, in 10²¹ V/m², and η its asymmetry. C_Q is the size of eQVzz/h, for ²⁰⁹Bi, which has spin 9/2 and Q = −422 mb (arXiv:2503.19488). A site's number counts its element's sites in the structure's order. None is given as a value, since a gradient at Bi didn't settle.", "The gradient at Bi didn't settle, since its Vzz of about −0.22 changes by 0.06 on a coarser mesh of k-points.", "Vzz at other sites: Y1 +8.63, Y2 +2.71 (with η = 0.99, so of unsure sign), Pt +8.49.", "At another element's site that isn't called unsure, a coarser mesh of k-points may change the gradient by up to a quarter, or by 0.04 × 10²¹ V/m² where it is small."]}, "run_times": {"this_property": ["r²SCAN single point with electric field gradients, 2 runs (16 atoms, 800 eV cutoff): 24 s (245 k-points) and 35 s (432 k-points) on 16 vCPUs (AMD EPYC)."]}}